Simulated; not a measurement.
{"formula": "Sc3MgN", "space_group": "C2/m", "property": "plasma frequency and Fermi velocity", "method": {"name": "r²SCAN", "program": "The DFT code and BoltzTraP2 26.3.1", "known_error": "In our tests on 28 metals, its plasma frequencies missed the measured ones by 13% in the median and were mostly too high, most of all in the magnets Fe and FeSn, at 1.7 and 2.6 times the measured."}, "notes": ["BoltzTraP2 interpolated the bands from 2202 irreducible k-points. The sums over the Fermi surface are at 300 K, without spin–orbit coupling. The plasma frequency is Drude's, unscreened. All electrons are taken to have one mean free path λ, which isn't calculated. Correlations that make electrons heavier are left out.", "These are the figures of the magnetic order that is given, and can change much with that order."], "caution": "The crystal's structure or ground state is in some doubt; see the notes after the results.", "structure": {"cell": {"a": 21.232, "b": 3.231, "c": 5.552, "beta": 93.24}, "sites": [["Sc", "4i", 0.061, 0, 0.1856], ["Sc", "4i", 0.1918, 0, 0.5677], ["Sc", "4i", 0.3066, 0, 0.9263], ["Mg", "4i", 0.4353, 0, 0.3065], ["N", "4i", 0.2518, 0, 0.2532]], "relaxed_in": "r²SCAN", "starting_structure": "a calculated one from the Alexandria database"}, "values": {"plasma_frequency_eV": 2.56, "rms_fermi_velocity_1e5_m_per_s": 2.52, "resistivity_times_mean_free_path_1e-16_ohm_m2": 20.2, "lowest_plasma_frequency_eV": 1.25, "highest_plasma_frequency_eV": 3.45, "resistivity_times_mean_free_path_along_best_axis_1e-16_ohm_m2": 12.2, "resistivity_times_mean_free_path_along_worst_axis_1e-16_ohm_m2": 73.1}, "ground_state": {"method": "r²SCAN", "program": "dft", "energy_above_hull_meV_per_atom": 63, "magnetic_order": "antiferromagnetic"}, "notes_on_the_results": {"notes": ["The plasma frequency is 3.45 eV along b, 2.47 normal to the ab plane and 1.25 along a, with a root mean square of 2.56. On their own k-mesh, these sums have 0.75 states per eV and atom at the Fermi level.", "The resistivity times λ is 12.2 × 10⁻¹⁶ Ω m² along b, 18.8 normal to the ab plane and 73.1 along a, with a harmonic mean of 20.2.", "The remaining notes are on the crystal's structure and ground state.", "Started from a learned potential's guess instead, DFT relaxes the crystal into another form, with space group C2/m and 19.01 Å³ per atom, which is 3 meV per atom lower.", "The crystal lies 63 meV per atom above another structure of this formula, one from Alexandria in space group Pm-3m.", "Only some starts reach its moments, and DFT often gives such a metal moments that the real one lacks, so this one's may not be real."]}, "run_times": {"this_property": ["r²SCAN single point with band energies, 11 runs (20 atoms, 256 k-points, spin-polarised): from 2.1 min (bands at 99 k-points) to 3.5 min (bands at 320 k-points) on 16 vCPUs (AMD EPYC), summing to 31 min.", "BoltzTraP2, band interpolation and Boltzmann transport, 4 runs (20 atoms, 22 bands): from 5 s (99 irreducible k-points) to 29 s (2,202 irreducible k-points) on 4 vCPUs (AMD EPYC), summing to 51 s.", "Together these used 8.4 vCPU-hours."]}}